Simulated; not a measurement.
{"formula": "Ca2MgPd3As4", "space_group": "P-4m2", "property": "band gap", "method": {"name": "HSE06, without phonons or spin–orbit coupling", "program": "dft", "known_error": "In our tests HSE06 closed several narrow gaps, of up to 0.3 eV, and an optical one of 0.75 eV. A zero can also be false where the real crystal has a lower symmetry."}, "values": {"band_gap_eV": 0.0}, "structure": {"cell": {"a": 4.232, "c": 10.941}, "sites": [["Ca", "2g", 0, 0.5, 0.2561], ["Mg", "1a", 0, 0, 0], ["Pd", "1b", 0.5, 0.5, 0], ["Pd", "2g", 0, 0.5, 0.6278], ["As", "1c", 0.5, 0.5, 0.5], ["As", "1d", 0, 0, 0.5], ["As", "2g", 0, 0.5, 0.8541]], "relaxed_in": "r²SCAN", "starting_structure": "a calculated one from the Alexandria database"}, "ground_state": {"method": "r²SCAN", "program": "dft", "energy_above_hull_meV_per_atom": 75, "band_gap_eV": 0.0, "magnetic_order": "none"}, "run_times": {"this_property": ["HSE06 single point with band energies (10 atoms, 147 k-points, bands at 9 k-points): 70 s on 16 vCPUs (AMD EPYC)."]}}